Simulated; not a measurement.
{"formula": "ZrMoGe", "space_group": "Pnma", "property": "plasma frequency and Fermi velocity", "method": {"name": "r²SCAN", "program": "The DFT code and BoltzTraP2 26.3.1", "known_error": "In our tests on 28 metals, its plasma frequencies missed the measured ones by 13% in the median and were mostly too high, most of all in the magnets Fe and FeSn, at 1.7 and 2.6 times the measured."}, "notes": ["BoltzTraP2 interpolated the bands from 1134 irreducible k-points. The sums over the Fermi surface are at 300 K, without spin–orbit coupling. The plasma frequency is Drude's, unscreened. All electrons are taken to have one mean free path λ, which isn't calculated. Correlations that make electrons heavier are left out."], "values": {"plasma_frequency_eV": 2.98, "rms_fermi_velocity_1e5_m_per_s": 3.87, "resistivity_times_mean_free_path_1e-16_ohm_m2": 22.9, "lowest_plasma_frequency_eV": 2.51, "highest_plasma_frequency_eV": 3.31, "resistivity_times_mean_free_path_along_best_axis_1e-16_ohm_m2": 18.9, "resistivity_times_mean_free_path_along_worst_axis_1e-16_ohm_m2": 30.6}, "structure": {"cell": {"a": 7.028, "b": 3.574, "c": 8.343}, "sites": [["Zr", "4c", 0.0485, 0.25, 0.1676], ["Mo", "4c", 0.1277, 0.25, 0.5598], ["Ge", "4c", 0.2509, 0.25, 0.8615]], "relaxed_in": "r²SCAN", "starting_structure": "a calculated one from the Materials Project"}, "ground_state": {"method": "r²SCAN", "program": "dft", "energy_above_hull_meV_per_atom": 0, "magnetic_order": "none"}, "notes_on_the_results": {"notes": ["The plasma frequency is 3.31 eV along a, 3.06 along c and 2.51 along b, with a root mean square of 2.98.", "The resistivity times λ is 18.9 × 10⁻¹⁶ Ω m² along a, 22.0 along c and 30.6 along b, with a harmonic mean of 22.9."]}, "run_times": {"this_property": ["r²SCAN single point with band energies, 7 runs (12 atoms, 216 k-points): from 10 s (bands at 75 k-points) to 37 s (bands at 1,134 k-points) on 16 vCPUs (AMD EPYC), summing to 2.2 min.", "BoltzTraP2, band interpolation and Boltzmann transport, 4 runs (12 atoms, 7 bands): from 3 s (75 irreducible k-points) to 8 s (1,134 irreducible k-points) on 4 vCPUs (AMD EPYC), summing to 18 s.", "Together these used 36 vCPU-minutes."]}}